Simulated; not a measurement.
{"formula": "Y4Mg3", "space_group": "I4/mmm", "property": "electric field gradients and quadrupole couplings", "method": {"name": "r²SCAN", "program": "dft", "known_error": "In our tests on 74 crystals, none a known magnet or with a U, 83 quadrupole couplings lay typically 10% from the measured ones, but small ones can be far off, and in four salts with nearly degenerate d orbitals Fe's Mössbauer splittings were mostly 1.6 to 3 times too large."}, "notes": ["The gradients are for atoms at rest. Vzz is the tensor's principal value of largest size. A coupling is the size of eQVzz/h, for the isotope's tabulated quadrupole moment Q (Stone, IAEA, INDC(NDS)-0833, 2021). A site's number counts its element's sites in the structure's order.", "The gradients are those of the magnetic state, whose order, uneven filling of the orbitals or slight distortion can give a site a gradient or an asymmetry that the structure's symmetry forbids. Where it makes a site's atoms differ, the largest is given. An NQR line leaves out the hyperfine field of that order, which would split it.", "The remaining notes are on the crystal's structure and ground state.", "r²SCAN can give a metal moments that are too large, or that the real one lacks, and can choose the wrong order."], "caution": "Some of these results are doubtful; see the notes after them.", "values": {"sites": {"Y1": {"Vzz_1e21_V_per_m2": -0.84, "asymmetry": 0.0}, "Y2": {"Vzz_1e21_V_per_m2": -0.28, "asymmetry": 0.0}, "Mg1": {"Vzz_1e21_V_per_m2": -0.25, "asymmetry": 0.0, "Vzz_axis": "along c", "isotope": "25Mg", "quadrupole_coupling_size_MHz": 1.19, "highest_NQR_line_MHz": 0.358}, "Mg2": {"Vzz_1e21_V_per_m2": -0.38, "asymmetry": 0.0, "Vzz_axis": "along c", "isotope": "25Mg", "quadrupole_coupling_size_MHz": 1.82, "highest_NQR_line_MHz": 0.547}}}, "structure": {"cell": {"a": 3.615, "c": 31.073}, "sites": [["Y", "4e", 0, 0, 0.1493], ["Y", "4e", 0, 0, 0.4306], ["Mg", "2a", 0, 0, 0], ["Mg", "4e", 0, 0, 0.2778]], "relaxed_in": "r²SCAN", "starting_structure": "a calculated one from the Alexandria database"}, "ground_state": {"method": "r²SCAN", "program": "dft", "energy_above_hull_meV_per_atom": 48, "magnetic_order": "ferromagnetic", "kind_of_order_is_decided_in_this_method": false}, "notes_on_the_results": {"notes": ["At Y1 and Y2, a coarser mesh of k-points may change the gradient by up to a quarter, or by 0.04 × 10²¹ V/m² where it is small.", "The remaining notes are on the crystal's structure and ground state.", "The magnetic order is undecided, since the lowest states are too close to rank with confidence."]}, "run_times": {"this_property": ["r²SCAN single point with electric field gradients, 2 runs (7 atoms, spin-polarised): 26 s (900 k-points) and 45 s (2,048 k-points) on 16 vCPUs (AMD EPYC)."]}}